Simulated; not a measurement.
{"formula": "K3PbIrO6", "space_group": "R-3c", "property": "magnetic ordering temperature, exchange couplings and magnons", "method": {"name": "r²SCAN linear response, with a classical Monte Carlo", "program": "The DFT code and UppASD 6.0.2", "known_error": "On insulators it came within a fifth of the measured ordering temperature for 10 of 16 in our first test, but within a quarter for only 3 of 11 in a second, where it gave 0.5 to 5 times the measured one."}, "notes": ["The spins are turned slightly, with all the electrons free to relax, and the energy is mapped on E = −Σ J e·e over pairs of unit vectors, so a positive J favours parallel spins.", "The magnons are from linear spin-wave theory without anisotropy.", "The response is on a k-mesh of 108 points, with 232 empty bands and a smearing of 0.05 eV.", "Moments on 4d and 5d elements, here Ir, often shrink when they're turned far, which this model leaves out. Of the insulators on which we first tested this response against measurement, only one had such spins.", "The Curie–Weiss temperature is much rougher than an ordering temperature, and can have the wrong sign where couplings compete.", "A coupling's neighbours are the number of such pairs that an atom of its first site has, on average.", "With the same couplings, quantum spins S would have mean-field and Curie–Weiss temperatures (S + 1)/S times as large as these classical ones.", "The values leave out spin–orbit coupling.", "The remaining notes are on the crystal's structure and ground state.", "The ground state's two gaps alone don't show whether spin–orbit coupling has inverted the bands.", "With spin–orbit coupling a gap in r²SCAN is usually too narrow, unless the bands are inverted, so it needn't be nearer the real one than the gap without.", "The magnetic orders were compared without spin–orbit coupling, which is strong on Ir, and can change which is lowest.", "r²SCAN can choose the wrong magnetic order, or give one to a crystal that really has none."], "caution": "The crystal's structure or ground state is in some doubt; see the notes after the results.", "values": {"neel_temperature_K": 64, "mean_field_temperature_K": 175, "curie_weiss_temperature_K": -173, "model_keeps_the_order": true, "magnon_bandwidth_meV": 48, "fastest_magnon_speed_km_per_s": 41, "slowest_magnon_speed_km_per_s": 8.3, "mean_spins_with_what_they_induce_μB": {"Ir": 1.88}, "chief_couplings": [{"pair": "Ir–Ir", "distance_Å": 5.87, "neighbours": 2, "spins": "opposed", "J_meV": -21.0}, {"pair": "Ir–Ir", "distance_Å": 6.25, "neighbours": 6, "spins": "opposed", "J_meV": -0.5}, {"pair": "Ir–Ir", "distance_Å": 7.11, "neighbours": 6, "spins": "parallel", "J_meV": 0.03}]}, "structure": {"cell": {"a": 10.289, "c": 11.745}, "sites": [["K", "18e", 0.361, 0, 0.25], ["Pb", "6a", 0, 0, 0.25], ["Ir", "6b", 0, 0, 0], ["O", "36f", 0.016, 0.155, 0.395]], "relaxed_in": "r²SCAN", "starting_structure": "a guess, made by putting other elements into another crystal's structure, and relaxing or resizing it with learned potentials"}, "ground_state": {"method": "r²SCAN", "program": "dft", "energy_above_hull_meV_per_atom": 0, "magnetic_order": "antiferromagnetic"}, "notes_on_the_results": {"notes": ["In this calculation it is an insulator. The moment on O (0.11 μB) counts as induced, and not as a spin.", "All of one atom's couplings add up to: Ir +45.1 meV. In such a sum each counts as positive where it favours this order. The model fades them out between 7 and 14 Å, and each sum is of the faded ones, though the chief couplings are given whole. In the model, parallel spins lie 45 meV per spin above this order, with the structure held.", "In the model this order is stable against every small turn, so no spiral, canting or other order lies lower.", "The remaining notes are on the crystal's structure and ground state.", "Without a U, the gap in r²SCAN of a compound with moments on an open d shell can be several times too narrow."]}, "run_times": {"this_property": ["r²SCAN single point (22 atoms, 54 k-points, spin-polarised, light settings): 14 s on 16 vCPUs (Intel Xeon).", "r²SCAN single point with exchange couplings (22 atoms, 108 k-points, spin-polarised): 2.0 min on 16 vCPUs (AMD EPYC).", "UppASD, classical Heisenberg Monte Carlo temperature scan with the model's ground state and spin waves (2 spins and 58 couplings per cell, supercells of some thousands of spins): 23 s on 16 vCPUs (Intel Xeon).", "Together these used 42 vCPU-minutes."]}}